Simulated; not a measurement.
{"formula": "Mg2FeRuGe2", "space_group": "Ibam", "property": "magnetic moments under pressure", "method": {"name": "r²SCAN, from cells of slightly less and more volume with the shape and atoms relaxed, at 0 K", "program": "dft", "known_error": "In our tests of r²SCAN on three strongly magnetic metals, the net moment's fall with pressure was within 12% of the measured one in two of them, but three times too small in YFe₂, and in 29 crystals whose d ln m/d ln V was 1 or more, another meta-GGA found no magnetic order in half, and typically differed by a factor of two in the rest."}, "notes": ["The remaining notes are on the crystal's structure and ground state.", "r²SCAN puts the magnetic metals Cr, Fe and Co too low in energy beside many of their compounds, so one that has been made can seem unstable, most of all where that element is among its competing phases.", "r²SCAN can give a metal moments that are too large, or that the real one lacks, and can choose the wrong order."], "caution": "The crystal's structure or ground state is in some doubt; see the notes after the results.", "structure": {"cell": {"a": 5.492, "b": 12.565, "c": 5.798}, "sites": [["Mg", "8j", 0.2476, 0.3381, 0], ["Fe", "4a", 0, 0, 0.25], ["Ru", "4b", 0.5, 0, 0.25], ["Ge", "8j", 0.2495, 0.1184, 0]], "relaxed_in": "r²SCAN", "starting_structure": "a calculated one from the Alexandria database"}, "values": {"log_moment_slope_with_log_volume": 0.7, "hydrostatic_bulk_modulus_GPa": 95.5}, "ground_state": {"method": "r²SCAN", "program": "dft", "energy_above_hull_meV_per_atom": 45, "magnetic_order": "antiferromagnetic"}, "notes_on_the_results": {"notes": ["With 2% less and more volume (steps of 0.02 in ln V), and the shape and atoms relaxed, in the same magnetic order, the pressure changes by +2.00 and −1.82 GPa, which is a bulk modulus of 95.5 GPa. Each 1% of volume changes a by 0.31%, b by 0.30% and c by 0.39%.", "The integral of the spin density's size, which is 0.56 μB per atom, changes by −1.41% when squeezed and by +1.37% when stretched, so d ln m/d ln V is 0.70.", "The remaining notes are on the crystal's structure and ground state.", "Against the structure on which the magnetic orders were first compared, the lowest one's relaxation strains the crystal by up to 1.3% and shifts atoms by up to 0.04 Å."]}, "run_times": {"this_property": ["r²SCAN relaxation in a fixed cell, 6 runs (12 atoms, 480 k-points, spin-polarised): from 29 s to 85 s (both of those: 2 steps) on 16 vCPUs, summing to 6.6 min."]}}